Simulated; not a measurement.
{"formula": "Cs2AgBiBr6", "space_group": "Fm-3m", "property": "an insulator's quasiparticle gap, as photoemission measures it", "method": {"name": "a repeat of G₀W₀, starting from the crystal as relaxed in r²SCAN+rVV10", "program": "VASP 6.6.1", "settings": {"start": "r²SCAN"}, "as_run": ["G₀W₀ was repeated only on a coarser k-mesh and with the smaller bases, with no estimate of the repeat's own error. The corrections for finer meshes and for the largest basis are our DFT code's in both results, and are unchecked."], "by_quantity": ["band gap, least direct gap: G₀W₀ from r²SCAN"], "the_first_calculation_in_general": "One step of many-body perturbation theory corrects a starting functional's band edges for screened exchange and correlation. Excitons, phonons and spin–orbit coupling, which usually lower absorption edges, are left out. Started from r²SCAN it averaged 0.1 eV above 24 simple solids' measured gaps, and started from HSE06 0.3, scattering by 0.2. From r²SCAN, shallow filled d levels left gaps too narrow, by 1.4 eV in CuCl and 0.5 in ZnO, probably partly because our basis is incomplete. Our DFT code calculates the quasiparticle levels. Our own scripts extrapolate them in plane waves and k-points, interpolate the corrections onto the crystal's denser bands, and for heavy atoms may estimate spin–orbit coupling from its effect in r²SCAN."}, "notes": ["VASP repeated G₀W₀ from r²SCAN on the ground state's structure, with its own PAW files, on 8 k-points. VASP also repeated the runs that extrapolate the basis, up to a cutoff of 165 eV in the screening, on a coarse mesh. The corrections for finer meshes and higher cutoffs are our DFT code's."], "caution": "Some of these results are doubtful; see the notes after them.", "structure": {"cell": {"a": 11.236}, "sites": [["Cs", "8c", 0.25, 0.25, 0.25], ["Ag", "4a", 0, 0, 0], ["Bi", "4b", 0.5, 0.5, 0.5], ["Br", "24e", 0.2472, 0, 0]], "relaxed_in": "r²SCAN+rVV10", "starting_structure": "a calculated one from the Materials Project"}, "values": {"band_gap_by_G₀W₀_from_r²SCAN_in_eV": 2.68, "least_direct_gap_by_G₀W₀_from_r²SCAN_in_eV": 3.87, "excess_of_the_least_direct_gap_over_the_band_gap_by_G₀W₀_from_r²SCAN_in_eV": 1.19}, "notes_on_the_results": {"notes": ["Band gap by G₀W₀: 2.68 eV with VASP's runs in place of those of our DFT code, against 2.62 from our DFT code alone. The least direct gap is 3.87 eV, against 3.81.", "G₀W₀ was repeated only on a coarser k-mesh and with the smaller bases, with no estimate of the repeat's own error. The corrections for finer meshes and for the largest basis are our DFT code's in both results, and are unchecked."]}, "run_times": {"this_calculation": ["VASP, G₀W₀@r²SCAN quasiparticle energies with their ground state, 3 runs (10 atoms): from 5.8 min (1 k-point, 976 bands, 105 eV screening cutoff) to 29 min (2×2×2 k-mesh, 912 bands, 100 eV screening cutoff) on 16 vCPUs (AMD EPYC), summing to 41 min.", "VASP, G₀W₀@r²SCAN quasiparticle energies with their ground state (10 atoms, 1 k-point, 1,800 bands, 165 eV screening cutoff): 5.9 min on 60 vCPUs (Intel Xeon).", "Together these used 17 vCPU-hours."]}}